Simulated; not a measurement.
{"formula": "La2RhPt3Al4", "space_group": "P-4m2", "property": "relaxed structure and formation energy", "method": {"name": "r²SCAN", "program": "dft", "known_error": "On alloys and other crystals with few anions or none in our tests, it missed measured formation enthalpies by 0.05 eV per atom and volumes by 1.5% on average. Its competing phases and elements may have used any of our builds. Put on one zero, their energies agreed within 0.13 meV per atom in nine of ten, but about one magnetic run in fifty ended in another state."}, "notes": ["A learned potential took the relaxation's first steps, and DFT finished it. No distortion of lower symmetry was looked for, except any that an order of spins or orbitals brings, so the crystal may be unstable against one.", "The values with spin–orbit coupling rest on a further run, with no atom moved. All the others leave it out.", "The hull is built from a list of measured and predicted phases of these elements, in the same method. Most of those were relaxed by a learned potential and then loosely by DFT, which in a few left the potential's cell as it was.", "In our tests the cohesive energies of 22 transition metals missed by 0.4 eV per atom on average, and a compound carries its elements' errors in proportion.", "The states at the Fermi level are averaged over about 0.1 eV.", "A label such as Pt1 counts that element's sites, in the structure's order.", "The formation energy is relative to double hcp La, fcc Rh, fcc Pt and fcc Al.", "Our list of phases has no other structure of this formula, so none was compared."], "structure": {"cell": {"a": 4.31, "c": 10.357}, "sites": [["La", "2g", 0, 0.5, 0.2482], ["Rh", "1a", 0, 0, 0], ["Pt", "1b", 0.5, 0.5, 0], ["Pt", "2g", 0, 0.5, 0.6332], ["Al", "1c", 0.5, 0.5, 0.5], ["Al", "1d", 0, 0, 0.5], ["Al", "2g", 0, 0.5, 0.8777]], "relaxed_in": "r²SCAN", "before_relaxation": {"source": "a calculated one from the Alexandria database", "space_group": "P-4m2", "cell": {"a": 4.32, "c": 10.423}, "sites": [["La", "2g", 0, 0.5, 0.2489], ["Rh", "1a", 0, 0, 0], ["Pt", "1b", 0.5, 0.5, 0], ["Pt", "2g", 0, 0.5, 0.6328], ["Al", "1c", 0.5, 0.5, 0.5], ["Al", "1d", 0, 0, 0.5], ["Al", "2g", 0, 0.5, 0.8766]]}}, "values": {"formation_energy_eV_per_atom": -1.161, "energy_above_hull_meV_per_atom": 25, "cohesive_energy_eV_per_atom": 5.63, "band_gap_eV": 0.0, "states_at_fermi_level_per_eV_per_atom": 0.64, "unenhanced_sommerfeld_coefficient_mJ_per_K2_per_mol_of_atoms": 1.5, "density_g_per_cm3": 9.27, "volume_Å3_per_atom": 19.23, "magnetic_order": "none", "formation_energy_with_spin_orbit_eV_per_atom": -1.158, "band_gap_with_spin_orbit_eV": 0.0, "states_at_fermi_level_with_spin_orbit_per_eV_per_atom": 0.58, "dimensions_of_bonding": 3, "is_polar": false, "nearest_neighbours_Å": {"Pt–Al": 2.5, "Rh–Al": 2.5, "La–Pt": 3.29}, "neighbours": {"La": "6 Pt (4 at 3.29 and 2 at 3.35 Å), 8 Al (4 at 3.31 and 4 at 3.38 Å) and 2 Rh at 3.35 Å", "Rh": "4 Al at 2.50 Å, 4 Pt at 3.05 Å and 4 La at 3.35 Å [distorted cuboctahedron]", "Pt1": "4 Al at 2.50 Å, 4 Rh at 3.05 Å and 4 La at 3.35 Å [distorted cuboctahedron]", "Pt2": "5 Al (1 at 2.53 and 4 at 2.56 Å) and 4 La at 3.29 Å", "Al1 and Al2": "4 Pt at 2.56 Å, 4 Al at 3.05 Å and 4 La at 3.38 Å [distorted cuboctahedron]", "Al3": "2 Rh at 2.50 Å, 3 Pt (2 at 2.50 and 1 at 2.53 Å) and 4 La at 3.31 Å"}, "lowest_mixture_of_other_formulas": [{"formula": "La3Pt4Al4", "space_group": "Immm", "share_of_atoms": 0.55, "formation_energy_eV_per_atom": -1.185, "structure_is_from": "Alexandria"}, {"formula": "LaPt2Al2", "space_group": "I4/mmm", "share_of_atoms": 0.25, "formation_energy_eV_per_atom": -1.206, "structure_is_from": "Alexandria"}, {"formula": "RhAl", "space_group": "Pm-3m", "share_of_atoms": 0.2, "formation_energy_eV_per_atom": -1.167, "structure_is_from": "the Materials Project"}], "energy_above_that_mixture_meV_per_atom": 25}, "notes_on_the_results": {"notes": ["No lower state came from starting with parallel or opposed spins. The first, coarse run had moments, which died in the relaxation."]}, "run_times": {"relaxation_and_ground_state": ["The learned potential PET-MAD, first guess at the structure, which DFT may not use (10 atoms): 13 s on 4 vCPUs (AMD EPYC).", "r²SCAN single point, 8 runs (10 atoms): from 9 s (196 k-points, light settings) to 22 s (192 k-points, spin-polarised, light settings) on 4 vCPUs (AMD EPYC), summing to 2.1 min.", "r²SCAN single point, 4 runs (20 atoms, spin-polarised, light settings): from 16 s to 25 s (both of those: 96 k-points) on 16 vCPUs, summing to 74 s.", "r²SCAN relaxation, 3 runs (10 atoms): from 17 s (486 k-points, 5 steps) to 21 s (196 k-points, spin-polarised, 6 steps) on 16 vCPUs (AMD EPYC), summing to 59 s.", "r²SCAN single point with band energies (10 atoms, 256 k-points, bands at 126 k-points): 14 s on 16 vCPUs (AMD EPYC).", "r²SCAN single point with density of states (10 atoms, 147 k-points, 1,176-point k-mesh for the density of states): 8 s on 16 vCPUs (AMD EPYC).", "r²SCAN+SOC single point with density of states (10 atoms, 147 k-points, 1,176-point k-mesh for the density of states): 31 s on 16 vCPUs (AMD EPYC).", "Together these used 59 vCPU-minutes."]}}